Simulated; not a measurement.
{"formula": "Cu2HgGeTe3S", "space_group": "Cm", "property": "lattice thermal conductivity", "of": {"temperature_K": 600}, "method": {"name": "the phonons' Boltzmann equation with three-phonon, four-phonon and isotope scattering but none by electrons, and wave-like tunnelling between branches, on forces from r²SCAN+rVV10", "program": "The DFT code, phono3py 4.13 and FourPhonon 1.3, with our own scripts for the force constants", "known_error": "In our tests near 300 K, some in PBEsol, crystals that were too anharmonic for this method or had imaginary modes came out at 0.3 to 4 times the measured value."}, "notes": ["Te and S are ordered here on sites with like surroundings, over which a real sample may mix them at random. The conductivity is the ordered model's. Scattering by disorder is left out, so the disordered alloy's may be several times lower, above all where it mixes unlike masses.", "An element's sites are numbered in the order in which the structure lists them.", "The supercells' electrons are smeared by 0.2 eV, which weakens any anomaly that comes from the Fermi surface.", "Wavevectors q are in the reciprocal axes of the conventional cell.", "The values leave out spin–orbit coupling.", "The remaining notes are on the crystal's structure and ground state.", "r²SCAN+rVV10 puts Cu's and Ag's filled d levels too high, so such a compound's gap is typically 0.6 to 1.1 eV too narrow, and can close."], "caution": "Some of these results are doubtful; see the notes after them.", "structure": {"cell": {"a": 8.453, "b": 8.495, "c": 7.092, "beta": 125.67}, "sites": [["Cu", "4b", 0, 0.2237, 0], ["Hg", "2a", 0.4859, 0, 0.4676], ["Ge", "2a", 0.0084, 0, 0.462], ["Te", "2a", 0.6251, 0, 0.1884], ["Te", "4b", 0.1319, 0.2347, 0.7537], ["S", "2a", 0.0987, 0, 0.2137]], "relaxed_in": "r²SCAN+rVV10", "starting_structure": "a calculated one from the Open Quantum Materials Database"}, "values": {"conductivity_W_per_m_K": null}, "ground_state": {"method": "r²SCAN+rVV10", "program": "dft", "energy_above_hull_meV_per_atom": 36, "magnetic_order": "none"}, "notes_on_the_results": {"notes": ["The conductivity isn't settled, since in displacements as large as thermal motion's at 600 K the cubic forces are 33.6% of the harmonic ones, and we trust force constants of the lattice at rest only up to 30%. The fitted force constants give no imaginary phonon.", "Its phonons' widths are on average 8.0% of their frequencies, where we trust this perturbation theory only up to 8%. Without four-phonon scattering, whose calculated rates are unsure once they are so high, the mean width would be 4.1%. The solution itself came to 0.80 W/(m K), as a mean over directions. That and the figures below may be far off, and count as no values. In our tests, crystals that were too anharmonic mostly came out at 0.4 to 0.9 times their measured conductivities, but CuI at 4 times. The force constants were fitted to the forces in 178 randomly displaced supercells, without the long-range forces of Born charges, which need a gap.", "By direction, the solution came to 0.88 W/(m K) along a, 0.84 along b and 0.77 along c, and its principal values are 0.68, 0.84 and 0.88. The lowest lies 6° from the normal to a and b.", "In r²SCAN+rVV10 the crystal has no gap, or one of under 0.1 eV. Heat that electrons carry, which is most of a good metal's, is left out, and so is their scattering of phonons. In our test, InAs, InSb and black phosphorus, whose calculated gaps are under 0.1 eV, came within 13% of their measured conductivities. Cu, TiC and θ-TaN came within 15% of the lattice's part in published calculations that have that scattering, but W was 4 times as high. Al was about 2 to 3.5 times as high as published even without it. TiN, HfN, TaC and NbC, which were checked for their high values, were 4 to 9 times as high as published lattice parts.", "The heat capacity is 1.58 MJ/(m³ K). In displacements as large as classical thermal motion's, the cubic forces are 34% of the harmonic ones. The strongest bonds set that figure, which says little of a loosely held atom. Over all the modes, most of which carry little heat, the phonons' widths are on average 8.0% of their frequencies, and would be 4.1% without four-phonon scattering. Four-phonon collisions make 31% of the scattering of those that carry the heat.", "Half of the heat is carried by phonons below 21 cm⁻¹, and nine tenths below 74, in a spectrum that reaches 329 and whose widest gap runs from 249 to 283. Half is carried by free paths of over 29 nm, in modes that hold 0.32% of the heat capacity. Half is carried by phonons that are faster than 1.7 km/s, and half by those that live longer than 13 ps. These medians follow whichever modes still carry the heat, so more scattering can raise them.", "By frequency, in steps of 10 cm⁻¹ from zero, the shares of the heat are 16, 30, 18, 5, 8, 7, 5, 3, 2 and 3%, with 4% above 100. By branch, counted from the lowest at each wavevector, the first 6 carry 26, 27, 14, 7, 7 and 3%, and the other 18 together 16%.", "These are the 8 modes with the largest shares of the heat on this mesh of 1,458 wavevectors, each with its number of equivalent wavevectors, its frequency, speed and lifetime, and their joint share: branch 2 at q = (1/9, 0, 0), ×2, 9 cm⁻¹, 1.7 km/s, 160 ps, 3.7%; branch 2 at q = (0, 1/9, 0), ×2, 9 cm⁻¹, 2.1 km/s, 130 ps, 3.4%; branch 1 at q = (1/9, 1/9, 0), ×4, 11 cm⁻¹, 2.0 km/s, 62 ps, 3.1%; branch 1 at q = (1/9, 1/9, −1/9), ×4, 11 cm⁻¹, 1.9 km/s, 61 ps, 2.7%; branch 1 at q = (1/9, 0, 0), ×2, 8 cm⁻¹, 1.7 km/s, 120 ps, 2.5%; branch 3 at q = (0, 0, 1/9), ×2, 21 cm⁻¹, 3.1 km/s, 32 ps, 2.5%; branch 2 at q = (1/9, 0, −1/9), ×2, 9 cm⁻¹, 1.8 km/s, 100 ps, 2.5%; branch 2 at q = (1/9, 1/9, −1/9), ×4, 15 cm⁻¹, 1.9 km/s, 44 ps, 2.1%. The modes nearest Γ also stand for the longer waves that the mesh misses, so their shares, and those of the lowest frequencies, depend on the mesh. The four-phonon rates are sampled at random, so the lifetime and share of a mode that is scattered mostly that way can be far off.", "It would be 46% higher without four-phonon scattering, the same with one isotope of each element, and 1% lower by relaxation times, which treat every collision as resisting the flow. Tunnelling between modes gives 15% of it, or 0.12 W/(m K), which is left out of the shares of the heat above. Our own correction for the longest sound waves, which phono3py's mesh samples poorly, gives 14% of the conductivity. In grains of 100 nm, whose walls scatter every phonon, it is 0.59 W/(m K), or 74% as much. That includes 0.12 W/(m K) of tunnelling, which was calculated again with the walls' scattering added to the modes' widths. Of the heat in those grains, tunnelling aside, half is carried below 31 cm⁻¹ and nine tenths below 89, and the lowest three branches carry 54%. With tunnelling, the conductivity within such a grain is 0.67 W/(m K) along a, 0.63 along b and 0.57 along c. Tunnelling isn't calculated again for the mean values without four-phonon scattering and with one isotope of each element, but is held at 0.12 W/(m K).", "By the fitted force constants, the lowest optical mode at Γ is 33 cm⁻¹, moving the atoms mostly along a, with 54% of its kinetic energy on Hg, 29% on Te (24% on Te2) and 16% on Cu; and the lowest mode of the waves that double the cell, at q = (0, 0, 1/2), is 27 cm⁻¹, moving the atoms mostly along a, with 69% of its kinetic energy on Hg and 19% on Te. Under 40 cm⁻¹ the fit can be off by tens of cm⁻¹, and can hide a weak instability. A mode can be low because its atoms are heavy, so these shares needn't show which atom is held most loosely.", "At 600 K its phonons are strongly damped. Heat then also shifts their frequencies, which is left out, and can change the value by a third or more.", "A separate calculation of its harmonic spectrum, by frozen waves, found no imaginary mode at its own wavevectors."]}, "run_times": {"this_property": ["Drawing of randomly displaced supercells: 1 s on 4 vCPUs (AMD EPYC).", "r²SCAN+rVV10 single point, 182 runs: from 14 s (24 atoms, 36 k-points) to 66 s (40 atoms, 60 k-points) on 16 vCPUs, summing to 78 min.", "phono3py and FourPhonon, phonon Boltzmann transport with three-phonon scattering and randomly sampled four-phonon processes, after a fit of force constants to given forces (8 atoms, 1,458 three-phonon q-points): 6.0 min on 16 vCPUs (AMD EPYC).", "Together these used 22 vCPU-hours."]}}